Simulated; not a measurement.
{"material": "amorphous Si₅₉Ba₁₈P₁₆Ge₇ oxide", "family": "silicate glasses and oxynitrides", "design": {"base": "Si", "second": "Ba", "second_percent": 18, "third": "P", "third_percent": 16, "fourth": "Ge", "fourth_percent": 7, "nitrogen": 0}, "nominal_atomic_percent": {"Ba": 6.21, "Ge": 2.41, "O": 65.52, "P": 5.52, "Si": 20.34}, "method": "One cell of this glass, which learned potentials quenched from the melt and DFT then relaxed. One cell's values scatter about the glass's. Springs kept the hot anions from pairing. So fast a quench leaves more disorder than a real glass has, and the composition may really crystallise or unmix. VASP then calculated the cells in r²SCAN+rVV10 at one k-point, without spin. A cell counts as relaxed if no force is over 0.15 eV/Å. A learned potential proposes how the ions follow a strain or a field, and directions in which it slides are pinned. That can leave one cell's modulus a fifth too high. The moduli are Voigt's averages, an upper bound. Neighbours are counted within 1.32 times the cation's usual distance to its three nearest anions, and their means are over the cations. The mean bond length averages each kind of bond's median. The formation energy is from the elements' crystals and molecules, whose runs had their own cutoff and k-meshes, with no correction. The electrons' responses are plain r²SCAN's. The spectrum is of independent electrons on a finer mesh, with the empty bands raised by HSE06's shift. Tauc's line is fitted where α is 30,000 to 200,000 per cm, and no gap is given where it ends well below the cells' lowest transitions. The index is at 633 nm, from ε∞ in a finite field, with that spectrum's dispersion.", "check_against_measurements": {"summary": "Against measurements on dense films and bulk glasses of oxides and oxynitrides, this method's mean error, and its root-mean-square error in a change, were: density 1% low and 5% (45 cases); Young's modulus 18% low and 21% (29 cases); index 1% high and 3% (34 cases); dielectric constant κ 3% low and 37% (76 cases); Tauc gap 13% low and 23% (31 cases, and 1 with no value). Over amorphous materials of all sorts, they were 1% high and 2% for 50 bond lengths, and 1% high and 13% for 53 coordination numbers. No formation energy or thermal conductivity was compared.", "properties": {"density": {"bar": "met", "least_change_taken_as_resolved": "12%"}, "Young's modulus": {"bar": "missed, with an error in a change of 21% (23% among films), against a bar of 11% and 64% for predicting no change", "least_change_taken_as_resolved": "26%"}, "refractive index": {"bar": "missed, with an error in a change of 4.1% among films, against a bar of 3.5% and 19% for predicting no change", "least_change_taken_as_resolved": "7%"}, "dielectric constant κ": {"bar": "missed, with an error in a change of 37% (45% among films), against a bar of 15% and 90% for predicting no change", "least_change_taken_as_resolved": "45%"}, "Tauc gap": {"bar": "missed, with an error in a change of 23%, against a bar of 9% and 39% for predicting no change", "least_change_taken_as_resolved": "26%"}, "mean bond length": {"bar": "missed, with an error in a change of 2.7% among films, against a bar of 2% and 22% for predicting no change", "least_change_taken_as_resolved": "4%"}, "mean coordination number": {"bar": "missed, with an error in a change of 13% (15% among films), against a bar of 10% and 69% for predicting no change", "least_change_taken_as_resolved": "17%"}}}, "atoms_in_the_cell": {"Ba": 6, "Ge": 2, "O": 65, "P": 6, "Si": 20}, "density_g_per_cm3": 3.085, "mean_coordination": 4.647, "mean_bond_length_angstrom": 1.97, "formation_energy_ev_per_atom": -2.84, "static_dielectric_constant": 6.91, "refractive_index": 1.558, "tauc_gap_ev": 6.303, "electronic_dielectric_constant": 2.395, "hse06_gap_between_levels_at_gamma_ev": 5.095, "failures": ["It gave no elastic constants. They came out unstable, which this method's noise can cause."], "structure_from_the_learned_potential": {"cubic_cell_side_angstrom": 11.404, "positions_angstrom": {"Ba": [[3.534, 5.607, 4.132], [10.531, 3.572, 2.917], [2.463, 1.499, 1.331], [1.069, 10.309, 8.348], [8.21, 8.443, 6.882], [5.813, 5.47, 8.151]], "Ge": [[6.201, 10.565, 1.201], [0.357, 3.516, 8.567]], "O": [[10.499, 7.897, 4.69], [7.872, 4.059, 4.167], [2.163, 9.829, 1.264], [10.388, 7.043, 7.046], [3.697, 2.087, 3.432], [4.586, 3.682, 9.307], [1.438, 4.144, 4.41], [6.686, 6.543, 1.924], [11.324, 9.981, 2.214], [1.197, 3.897, 7.1], [8.645, 8.165, 2.72], [1.295, 6.029, 0.208], [5.665, 1.056, 9.35], [8.103, 4.774, 6.639], [10.543, 6.719, 10.099], [1.232, 4.499, 9.739], [8.265, 6.608, 4.747], [3.808, 6.336, 9.468], [5.894, 5.447, 5.355], [10.04, 9.776, 8.984], [4.484, 10.669, 0.96], [0.256, 8.364, 0.484], [10.957, 0.445, 0.19], [5.012, 11.111, 7.351], [1.419, 7.919, 2.726], [6.675, 10.997, 2.822], [9.25, 2.404, 6.175], [4.404, 0.273, 4.967], [7.989, 7.17, 8.992], [2.625, 11.106, 10.459], [0.252, 1.981, 9.475], [9.736, 2.797, 11.267], [3.971, 9.453, 5.893], [8.621, 4.982, 10.138], [5.523, 4.986, 0.123], [5.915, 2.245, 4.537], [3.325, 8.674, 8.167], [6.413, 10.151, 5.491], [0.938, 6.328, 5.678], [6.834, 0.449, 0.202], [4.928, 2.403, 0.149], [3.882, 2.605, 5.964], [9.28, 0.891, 9.556], [3.032, 4.202, 0.125], [1.509, 7.821, 9.677], [7.44, 10.653, 8.629], [9.212, 0.028, 2.172], [3.577, 6.99, 6.264], [5.603, 8.095, 7.323], [0.758, 8.763, 6.33], [0.223, 1.18, 2.597], [3.724, 8.642, 10.81], [7.67, 2.035, 2.654], [9.352, 11.341, 7.052], [7.087, 1.245, 7.002], [6.82, 8.989, 0.9], [7.261, 2.776, 10.437], [0.761, 3.601, 0.707], [8.394, 0.493, 4.665], [7.929, 4.294, 1.104], [8.559, 7.182, 0.222], [10.51, 4.478, 5.61], [10.107, 5.944, 2.844], [10.092, 3.867, 8.2], [5.823, 4.094, 2.572]], "P": [[4.168, 8.183, 6.913], [5.065, 10.592, 5.872], [11.352, 7.544, 6.017], [1.535, 4.542, 11.263], [0.981, 8.931, 1.767], [4.361, 1.915, 4.763]], "Si": [[9.463, 7.083, 3.681], [0.481, 7.219, 10.767], [7.719, 7.753, 1.453], [6.501, 5.032, 1.401], [3.268, 10.056, 0.027], [7.989, 0.491, 3.106], [8.482, 1.003, 6.19], [6.327, 0.328, 8.108], [4.523, 3.881, 10.83], [6.768, 3.106, 3.466], [6.15, 1.649, 10.759], [7.442, 5.285, 5.187], [8.893, 6.612, 10.137], [9.077, 10.954, 8.658], [3.171, 7.734, 9.567], [10.417, 1.525, 10.505], [0.726, 4.686, 5.7], [9.465, 3.914, 6.701], [8.405, 3.712, 11.061], [10.795, 0.096, 1.826]]}}, "structure_relaxed_by_dft": {"cubic_cell_side_angstrom": 11.406, "positions_angstrom": {"Ba": [[3.547, 5.594, 4.153], [10.515, 3.569, 2.92], [2.461, 1.497, 1.31], [1.082, 10.315, 8.329], [8.226, 8.439, 6.876], [5.837, 5.468, 8.174]], "Ge": [[6.197, 10.575, 1.205], [0.36, 3.527, 8.576]], "O": [[10.509, 7.886, 4.7], [7.869, 4.059, 4.179], [2.152, 9.829, 1.264], [10.412, 7.043, 7.052], [3.704, 2.055, 3.424], [4.571, 3.672, 9.302], [1.438, 4.13, 4.402], [6.701, 6.546, 1.918], [11.308, 9.986, 2.199], [1.198, 3.906, 7.103], [8.656, 8.174, 2.72], [1.297, 6.043, 0.2], [5.654, 1.044, 9.36], [8.11, 4.795, 6.648], [10.547, 6.717, 10.091], [1.245, 4.495, 9.753], [8.272, 6.611, 4.741], [3.822, 6.338, 9.476], [5.898, 5.455, 5.363], [10.039, 9.756, 8.987], [4.477, 10.672, 0.961], [0.26, 8.379, 0.469], [10.946, 0.437, 0.181], [5.024, 11.093, 7.344], [1.386, 7.933, 2.729], [6.663, 11.009, 2.831], [9.251, 2.413, 6.219], [4.441, 0.247, 4.954], [7.986, 7.167, 8.984], [2.612, 11.11, 10.459], [0.245, 1.981, 9.472], [9.74, 2.796, 11.264], [4.0, 9.433, 5.883], [8.623, 4.99, 10.152], [5.529, 4.989, 0.116], [5.896, 2.264, 4.554], [3.34, 8.671, 8.159], [6.439, 10.137, 5.493], [0.942, 6.322, 5.667], [6.834, 0.461, 0.21], [4.926, 2.416, 0.153], [3.842, 2.537, 5.965], [9.273, 0.883, 9.551], [3.034, 4.222, 0.132], [1.513, 7.823, 9.662], [7.435, 10.639, 8.632], [9.202, 0.04, 2.174], [3.558, 6.989, 6.266], [5.607, 8.065, 7.31], [0.777, 8.749, 6.328], [0.22, 1.191, 2.58], [3.715, 8.646, 10.808], [7.647, 2.044, 2.654], [9.341, 11.332, 7.056], [7.078, 1.247, 7.013], [6.826, 9.001, 0.906], [7.266, 2.777, 10.427], [0.768, 3.623, 0.724], [8.391, 0.528, 4.671], [7.925, 4.285, 1.11], [8.57, 7.202, 0.213], [10.512, 4.48, 5.613], [10.112, 5.95, 2.829], [10.096, 3.903, 8.222], [5.815, 4.11, 2.581]], "P": [[4.174, 8.167, 6.908], [5.09, 10.576, 5.868], [11.371, 7.536, 6.016], [1.54, 4.555, 11.272], [0.965, 8.942, 1.76], [4.351, 1.887, 4.758]], "Si": [[9.473, 7.087, 3.678], [0.481, 7.23, 10.756], [7.73, 7.763, 1.45], [6.501, 5.034, 1.401], [3.258, 10.058, 0.028], [7.98, 0.503, 3.11], [8.48, 1.012, 6.205], [6.324, 0.32, 8.118], [4.515, 3.891, 10.826], [6.754, 3.115, 3.478], [6.146, 1.657, 10.761], [7.447, 5.294, 5.193], [8.899, 6.618, 10.133], [9.073, 10.938, 8.665], [3.176, 7.735, 9.561], [10.413, 1.519, 10.498], [0.73, 4.678, 5.695], [9.471, 3.93, 6.72], [8.408, 3.712, 11.064], [10.785, 0.102, 1.819]]}}, "run_times": ["melt and quench on the learned potential PET-MAD-S 1.6 (with VASP's single points, to correct its pressure), 6 runs (99 to 102 atoms): 7,297 to 10,544 s each on 4 vCPUs (AMD EPYC).", "r²SCAN+rVV10 relaxation in VASP, 6 runs (99 to 102 atoms): 798 to 2,152 s each on 16 vCPUs (AMD EPYC, Intel Xeon).", "r²SCAN response to a field in VASP, 4 runs (99 to 100 atoms): 989 to 2,511 s each on 16 vCPUs (AMD EPYC, Intel Xeon).", "r²SCAN+rVV10 force constants in VASP, 4 runs (99 to 100 atoms): 1,245 to 1,668 s each on 16 vCPUs (AMD EPYC, Intel Xeon).", "r²SCAN+rVV10 elastic constants in VASP, 4 runs (99 to 102 atoms): 2,203 to 3,481 s each on 16 vCPUs (AMD EPYC).", "HSE06 levels in VASP, 4 runs (99 to 100 atoms): 192 to 251 s each on 16 vCPUs (AMD EPYC).", "r²SCAN optical spectrum in VASP, 4 runs (99 to 100 atoms): 532 to 972 s each on 16 vCPUs (AMD EPYC, Intel Xeon).", "r²SCAN+rVV10 elastic constants in VASP, with no result, 2 runs: 2,038 to 2,642 s each on 16 vCPUs (AMD EPYC, Intel Xeon)."]}